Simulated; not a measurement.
{"formula": "La3Mo4O16F", "space_group": "P-1", "property": "point defect", "of": {"defect": "La on Mo's site", "site": ["Mo", "2i", 0.3089, 0.0918, 0.015]}, "method": {"name": "r²SCAN supercell at one k-point, searched from several starting structures in PBEsol, corrected for its size, and set against HSE06's band edges", "program": "VASP 6.6.1, with our DFT code for the band edges and the permittivity, and pydefect 0.10.1 for the correction"}, "notes": ["The remaining notes are on the crystal's structure and ground state.", "In a wide-gap oxide of Ti, V, Nb, Ta, Mo or W, the gap in r²SCAN is typically 0 to 15% below the measured edge of absorption, by our tests."], "caution": "Some of these results are doubtful; see the notes after them.", "values": {"stable_charges": null, "transition_levels": null, "formation_energy_with_fermi_level_at_valence_band_top_eV": null, "formation_energy_with_fermi_level_in_mid_gap_eV": null}, "structure": {"cell": {"a": 7.255, "b": 7.461, "c": 14.74, "alpha": 102.36, "beta": 101.33, "gamma": 100.24}, "sites": [["La", "2i", 0.1085, 0.1643, 0.2389], ["La", "2i", 0.2162, 0.7206, 0.3774], ["La", "2i", 0.2797, 0.6555, 0.1052], ["Mo", "2i", 0.1603, 0.4255, 0.8309], ["Mo", "2i", 0.2286, 0.2598, 0.4883], ["Mo", "2i", 0.3089, 0.0918, 0.015], ["Mo", "2i", 0.4003, 0.9246, 0.6715], ["O", "2i", 0.0291, 0.7859, 0.2139], ["O", "2i", 0.0697, 0.2275, 0.5616], ["O", "2i", 0.0915, 0.5448, 0.9321], ["O", "2i", 0.1249, 0.543, 0.7412], ["O", "2i", 0.1429, 0.9613, 0.9081], ["O", "2i", 0.164, 0.4168, 0.4186], ["O", "2i", 0.191, 0.9176, 0.7151], ["O", "2i", 0.2086, 0.0572, 0.3921], ["O", "2i", 0.24, 0.3051, 0.0436], ["O", "2i", 0.2631, 0.9957, 0.1141], ["O", "2i", 0.3346, 0.8928, 0.5466], ["O", "2i", 0.3951, 0.388, 0.8611], ["O", "2i", 0.4349, 0.8498, 0.2765], ["O", "2i", 0.4505, 0.8272, 0.0001], ["O", "2i", 0.4635, 0.3375, 0.5595], ["O", "2i", 0.4752, 0.2444, 0.3], ["F", "2i", 0.2317, 0.4854, 0.2309]], "relaxed_in": "r²SCAN", "starting_structure": "a calculated one from the Materials Project"}, "ground_state": {"method": "r²SCAN", "program": "our DFT code", "energy_above_hull_meV_per_atom": 8, "magnetic_order": "none"}, "notes_on_the_results": {"notes": ["Charges from +3 to −3 were calculated, in a supercell of 96 atoms whose images lie 9.4 Å apart. There, at one mean-value k-point, away from Γ, VASP relaxed 27 defect structures with PBEsol, and then, with r²SCAN, the best at each charge that the defect held. A relaxation stops, often at its first step in the second functional, once it is predicted to gain under 4 meV more in the first or 8 meV in the second, and that gain is counted. One that runs out of steps may have up to 50 meV left. The size correction (after Kumagai and Oba) uses a static permittivity of 11.8 to 14.1 by axis. Of three sites it is on the one that is lowest at a charge of −3, by 0.16 and 0.34 eV in PBEsol. Its other charges were started only there, and on another site its levels may differ. Of the four sites that Mo has, only three were calculated.", "The band edges are HSE06's, by our DFT code, 5.1 eV apart. Aligned by the mean electrostatic potential, HSE06's valence-band top lies 0.69 eV below r²SCAN's, and its conduction-band bottom 0.40 eV above r²SCAN's, whose gap is 4.00 eV with the supercell's settings. Unless it is said below, a deep level stays put while those edges move, so its depth changes by that edge's shift.", "The defect's levels aren't settled, since at a charge of +1 a run didn't finish or didn't settle.", "The study goes on without counting those runs of the defect, so none of the numbers below is settled. As the Fermi level rises through the gap, the defect's charge goes from +3 to +2, then +1, then 0, then −1, then −3. (+3/+2) lies 1.08 eV above the valence-band top and 4.01 eV below the conduction-band bottom. (+2/+1) lies 1.27 eV above the valence-band top and 3.82 eV below the conduction-band bottom. (+1/0) lies 2.08 eV above the valence-band top and 3.01 eV below the conduction-band bottom. (0/−1) lies 2.21 eV above the valence-band top and 2.88 eV below the conduction-band bottom. (−1/−3) lies 2.33 eV above the valence-band top and 2.76 eV below the conduction-band bottom. It takes more than one electron at once, but there the charge −2 lies 0.05 eV higher, so near that a negative U isn't shown.", "At a charge of −3, it has 5 O at 2.23 to 2.67 Å and 1 F at 2.58 Å, where Mo had 5 O at 1.74 to 2.37 Å, and lies 0.4 Å off the site, and one O atom has moved 1.5 Å away from the defect's site. At a charge of −1, it has 4 O at 2.11 to 2.54 Å, where Mo had 5 O at 1.74 to 2.37 Å (of which 1 O is now 2.65 Å away), and lies 0.3 Å off the site, and one O atom has moved 1.5 Å away from the defect's site, and two O have formed a bond of 1.49 Å. At a charge of 0, with one unpaired electron and 79% of the atoms' spin on one O, it has 5 O at 2.25 to 2.68 Å and 1 F at 2.53 Å, where Mo had 5 O at 1.74 to 2.37 Å, and lies 0.5 Å off the site, and one O atom has moved 1.6 Å away from the defect's site, and two O have formed a bond of 1.50 Å. At a charge of +1, it has 5 O at 2.22 to 2.61 Å and 1 F at 2.63 Å, where Mo had 5 O at 1.74 to 2.37 Å, and lies 0.3 Å off the site, and one O atom has moved 1.6 Å away from the defect's site, and two O have formed a bond of 1.45 Å. At a charge of +2, with one unpaired electron and 84% of the atoms' spin on four O, it has 4 O at 2.24 to 2.60 Å and 1 F at 2.57 Å, where Mo had 5 O at 1.74 to 2.37 Å (of which 1 O is now 2.75 Å away), and lies 0.6 Å off the site, and one O atom has moved 1.6 Å away from the defect's site, and two O have formed a bond of 1.41 Å.", "Formation energy, not settled: 5.86 eV with the Fermi level in mid-gap (2.19 eV at the valence-band top and −1.78 eV at the conduction-band bottom), under the conditions of growth that favour the defect most, with chemical potentials, counted from the elements at 0 K, of −8.62 eV for La and −5.36 eV for Mo, in equilibrium with O₂ gas at 1000 K and 1 bar, solid La₂Mo₃O₁₂ from the Materials Project and solid La₆Mo₈O₃₃. Under the conditions that favour it least, it costs 2.02 eV more. Where the energy is below zero, the defect would form until it had moved the Fermi level. These energies put the crystal 8 meV per atom above its competing phases of other formulas, which is within the functional's error, so it is taken as level with them, which narrows the chemical potentials' range or fixes them.", "At a charge of −1 the defect can capture an electron from the conduction-band bottom, which frees 2.71 eV. Its luminescence isn't settled, since its levels aren't, so these numbers are only for information. The atoms then move, by 9.1 amu^½ Å in mass-weighted distance, and give 2.83 eV to phonons, which is more than that, so it gives off no light. Of that relaxation, 0.17 eV is the correction for the cell's size, mostly for the ions' polarisation beyond it. The motion and its forces are only those within the cell. By the forces that set off that motion, the phonons' mean energy is 19 meV, and so the Huang–Rhys factor is 148. The two states' parabolas cross 0.00 eV up, which is the classical barrier to capture without light. Any error in HSE06's gap passes into these energies. This capture is at the level (−1/−2), 2.38 eV above the valence-band top and 2.71 eV below the conduction-band bottom. That isn't among the levels above, since the state at a charge of −2 misses being stable by 0.05 eV where it comes nearest. In that state, with one unpaired electron and 87% of the atoms' spin on two O, it has 5 O at 2.20 to 2.62 Å and 1 F at 2.58 Å, where Mo had 5 O at 1.74 to 2.37 Å, and lies 0.4 Å off the site, and one O atom has moved 1.5 Å away from the defect's site.", "At a charge of +3, +1 and −1 at least one starting structure didn't settle, or rearranged the whole cell, and is left out. Where La has a partly filled d or f shell, its levels are less sure, since r²SCAN misplaces such a shell. The spin isn't settled, since with two unpaired electrons the charge of −1 lies only about 0.08 eV higher than with none.", "Each charge's spin was chosen at a k-point that splits degenerate levels, and in PBEsol unless another came close there, so a higher one may be the true one. This La has no valence electron left to give once the defect's charge is −3, so at −1 and +1 the further holes are on the host's atoms. Only the nearest neighbours are listed, so longer bonds may be left out."], "on_the_method": {"known_error": "This sort of defect wasn't checked systematically, but donors' levels deeper than 0.1 eV were 0.4 eV from measured ones on average, and anion vacancies' 0.6 eV; formation energies were 0.5 eV off for Schottky and Frenkel pairs, nearly all in halides, and a like calculation of neutral oxygen vacancies was 0.8 eV off."}}, "run_times": {"this_property": ["Our DFT code, r²SCAN single point (48 atoms, 18 k-points): 17 s on 16 vCPUs (AMD EPYC).", "Our DFT code, HSE06 single point with band energies (48 atoms, 8 k-points, bands at 5 k-points): 8.1 min on 32 vCPUs (AMD EPYC).", "Our DFT code, r²SCAN single point with band energies (48 atoms, 32 k-points, bands at 4 k-points): 11 s on 16 vCPUs (AMD EPYC).", "Our DFT code, r²SCAN DFPT Γ-point phonons, permittivity and Born charges with their ground state (48 atoms, 18 k-points, further k-points of its own for the field's response): 5.0 min on 16 vCPUs (AMD EPYC).", "pydefect, finite-size charge corrections, 34 runs: 2 to 3 s each on 4 vCPUs (AMD EPYC), summing to 96 s.", "Its runs, timed or not, include those on the perfect crystal, and any on an element, but not those behind its hull of competing phases."]}}